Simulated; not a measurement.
{"material": "amorphous SiO₂/largely crystalline HfO₂ with an oxide layer of 75% In and 25% V", "family": "dipole layers between amorphous silica and largely crystalline hafnia", "design": {"dopant": "In", "codopant": "V", "share": 25}, "added_cations_1e14_per_cm2": {"In": 5.44, "V": 1.81}, "method": "Learned potentials made this structure. NEP89 quenched the two films, and PET-MAD relaxed them, and then, with every mass set to 25 u, melted the middle of the stack at 5000 K, held it at 3200 K for 4.5 ps, cooled it to 1400 K in 9 ps and then to 100 K, and relaxed it. r²SCAN at 500 eV (PAW, Γ point, dipole correction) then relaxed it for up to 12 steps, towards 0.12 eV/Å. Atoms tagged 0 stayed where the potentials put them, and those tagged 2 moved as one body. The undoped stacks' and crystalline oxides' values were calculated beforehand in the DFT code, with the same PAW files. A threshold shift is the vacuum step of a blank, which is the same stack with a layer of HfO₂, less this stack's.", "check_against_measurements": "This method missed its check: for six elements, differences between mean shifts were 0.32 V off, where 0.25 was allowed and predicting no change gives 0.44. That supports a large change's direction, and not its size. The other quantities are unchecked. No measured shift was compared for In. No measured shift was compared for V.", "limits": "There is no silicon channel, gate metal or fixed charge, and the layer was put at the interface by hand. The potentials have no explicit long-range electrostatics. PET-MAD's energies favour large dipoles more than r²SCAN's do, so it probably exaggerates differences between layers. The slab's free faces can set its gap. The melt's height is fixed by an assumed volume for each oxide, which the added thickness mostly repeats.", "note": "This is one small glass. Its step scatters from glass to glass by 0.6 to 1.2 V, depending on the layer, so only the mean of many is a prediction. A state's shares are as the DFT code divides it among the atoms, and another division would give other shares.", "zero_of_the_shifts": "The blank only adds HfO₂ to HfO₂, which should shift nothing, yet its vacuum step lies 0.26 ± 0.05 V from that of the stack with no layer, for an unknown cause. So the zero of these shifts is unsure by about that much, and those from the blank were mostly more negative than the measured ones. This layer's mean shift is negative from the blank and positive from the stack with no layer, so the calculation doesn't show which way it moves a threshold.", "threshold_shift_of_all_cells_V": {"mean": -0.093, "standard_error": 0.066, "cells": 123, "mean_from_the_stack_with_no_layer": 0.174}, "r2SCAN": {"vacuum_step_hafnia_less_silica_eV": -1.303, "slab_gap_eV": 2.211, "highest_filled_state_shares": {"Si": 0.0, "O": 0.94, "Hf": 0.05, "V": 0.0, "In": 0.01}, "lowest_empty_state_shares": {"Si": 0.0, "O": 0.24, "Hf": 0.02, "V": 0.72, "In": 0.01}, "threshold_shift_V": -0.323, "largest_force_left_eV_per_angstrom": 0.872, "dopants": {"In": {"effective_coordination_number": 5.24, "oxygen_bond_angstrom": 2.156, "share_of_its_oxygens_on_Si": 0.26, "share_of_its_oxygens_on_Hf": 0.74}, "V": {"effective_coordination_number": 3.88, "oxygen_bond_angstrom": 1.718, "share_of_its_oxygens_on_Si": 0.0, "share_of_its_oxygens_on_Hf": 0.75}}, "Si_O_Si_bridges": 43, "oxygens_on_one_Si": 10, "O_O_bonds": 0}, "structure_from_the_learned_potentials": {"cell_angstrom": [10.5, 10.5, 29.0], "elements": "Si Si O O Si O O Si O Si Si Si O O O O Si Si O O O O Si O O O O O Si O Si O O O O O Si O Si O Si O O O O O O O O O Si O Si Si Si Si O Si O O O O O Si Si O O O O O O Si O O O O O O Hf O O O O O Hf O O Hf O Hf O O Hf O O O Hf Hf O Hf Hf O O Hf O O O O Hf Hf O Hf Hf Hf O O O O Hf O O O O O O O Hf O Hf Hf O O Hf O O O O Hf Hf Hf O Hf O O V In O V In O In O O In O O O O O O O O In O O In", "tags": "1001111011100101110100101010010110101001110001111110100011100001001110101122122121122222211111211212222112122221212111122211111121222121212111221111111111111111111111", "positions_angstrom": [[4.141, 3.567, 13.233], [10.06, 7.42, 6.236], [2.42, 7.739, 7.374], [3.681, 8.28, 9.745], [8.13, 2.599, 11.347], [0.266, 5.34, 11.124], [6.071, 5.787, 10.018], [6.4, 3.985, 6.782], [5.949, 10.205, 11.031], [2.418, 1.847, 11.828], [8.039, 3.381, 14.28], [7.18, 6.887, 5.929], [9.618, 8.591, 7.288], [5.242, 0.008, 13.833], [2.889, 2.609, 8.298], [0.634, 9.629, 9.877], [0.397, 3.777, 10.766], [7.368, 4.922, 9.475], [6.654, 5.325, 5.84], [9.706, 2.899, 11.409], [2.307, 5.9, 5.578], [6.117, 7.909, 5.199], [4.831, 5.207, 10.916], [0.992, 3.598, 6.772], [4.159, 4.12, 9.936], [8.722, 7.001, 5.37], [9.784, 7.783, 10.923], [6.251, 1.048, 8.346], [8.091, 9.01, 7.652], [5.158, 4.538, 12.363], [3.432, 8.661, 8.224], [2.359, 0.866, 10.534], [1.657, 1.299, 13.149], [0.709, 1.144, 8.22], [7.334, 3.688, 10.499], [4.889, 4.062, 7.352], [9.409, 6.242, 11.004], [2.571, 5.163, 8.053], [4.986, 8.916, 5.824], [1.818, 8.093, 11.651], [1.633, 0.204, 9.219], [8.485, 5.88, 12.241], [0.806, 8.001, 5.332], [0.138, 6.085, 6.996], [6.625, 2.439, 6.201], [6.792, 8.532, 13.111], [7.895, 1.225, 10.543], [4.289, 7.632, 15.719], [0.423, 3.541, 9.182], [8.68, 5.833, 9.609], [3.354, 7.868, 11.264], [2.778, 10.134, 8.217], [0.42, 8.847, 11.287], [1.266, 2.675, 8.107], [3.678, 4.028, 8.418], [6.469, 0.862, 6.721], [3.753, 6.324, 11.319], [5.649, 9.538, 12.537], [9.702, 3.217, 14.538], [7.447, 4.266, 7.981], [7.717, 10.283, 6.665], [4.834, 8.659, 7.43], [3.55, 8.438, 5.137], [6.871, 0.256, 9.753], [1.484, 5.181, 6.827], [7.299, 7.582, 7.415], [1.759, 3.236, 11.36], [7.722, 9.503, 9.151], [7.621, 2.65, 12.884], [5.354, 0.035, 5.796], [4.248, 8.701, 12.329], [2.321, 7.546, 5.759], [2.912, 9.463, 18.116], [5.236, 0.742, 19.624], [3.785, 4.387, 23.812], [6.23, 7.882, 23.859], [8.233, 9.774, 18.086], [6.55, 6.13, 22.047], [7.666, 0.882, 22.327], [10.075, 8.245, 16.949], [3.829, 6.126, 21.851], [0.51, 9.956, 18.797], [2.871, 2.718, 18.123], [9.083, 9.629, 21.85], [7.667, 4.381, 22.333], [9.037, 7.882, 23.808], [3.784, 0.882, 23.802], [2.418, 7.879, 22.329], [6.225, 0.877, 23.852], [9.694, 2.221, 16.388], [8.209, 0.823, 20.192], [0.896, 1.092, 16.185], [9.252, 9.425, 19.794], [0.012, 4.455, 19.907], [9.031, 0.884, 23.804], [8.04, 7.818, 20.194], [8.142, 9.423, 16.146], [10.331, 6.129, 23.436], [8.102, 7.47, 15.603], [2.418, 4.381, 22.333], [5.083, 9.628, 23.431], [6.548, 2.632, 22.045], [1.303, 9.63, 22.049], [5.452, 1.71, 15.796], [1.858, 9.217, 14.834], [6.229, 4.377, 23.863], [0.41, 2.206, 18.546], [9.077, 2.635, 21.851], [5.08, 6.128, 23.439], [2.415, 0.882, 22.332], [3.828, 2.638, 21.853], [1.381, 8.044, 18.574], [7.67, 7.879, 22.333], [4.13, 2.608, 19.655], [1.299, 6.129, 22.042], [7.913, 4.471, 20.12], [5.386, 5.599, 17.29], [9.273, 0.237, 15.267], [1.346, 4.164, 18.457], [9.035, 4.387, 23.809], [3.831, 9.627, 21.847], [1.298, 2.63, 22.042], [2.742, 0.916, 20.092], [0.001, 7.767, 19.988], [2.718, 4.43, 20.1], [3.043, 6.61, 18.161], [1.936, 0.841, 17.909], [2.871, 5.154, 16.045], [10.33, 9.629, 23.438], [4.208, 6.156, 19.812], [0.98, 7.878, 23.859], [0.974, 0.882, 23.86], [5.08, 2.63, 23.438], [5.629, 2.54, 17.701], [0.978, 4.378, 23.859], [0.488, 3.79, 16.624], [3.787, 7.88, 23.801], [4.072, 9.542, 19.785], [10.329, 2.63, 23.436], [9.284, 6.1, 19.711], [7.477, 4.844, 14.611], [0.632, 0.029, 14.226], [6.554, 9.628, 22.039], [9.077, 6.132, 21.85], [3.958, 6.254, 16.653], [1.194, 4.409, 14.787], [8.434, 5.8, 17.784], [9.549, 6.662, 16.568], [6.831, 4.307, 18.196], [2.619, 7.912, 20.241], [7.415, 6.677, 13.713], [2.725, 4.285, 13.544], [3.741, 0.78, 16.324], [9.318, 2.697, 19.819], [10.43, 9.678, 12.57], [10.393, 6.057, 15.28], [4.896, 3.123, 14.584], [0.435, 6.161, 18.036], [5.226, 4.391, 19.682], [7.561, 2.393, 15.51], [3.917, 2.24, 12.29], [6.476, 10.487, 16.406], [6.925, 0.92, 18.443], [8.316, 2.591, 17.959], [5.166, 7.885, 19.665], [3.818, 9.566, 15.085]]}, "structure_after_r2SCAN": {"cell_angstrom": [10.5, 10.5, 29.0], "elements": "Si Si O O Si O O Si O Si Si Si O O O O Si Si O O O O Si O O O O O Si O Si O O O O O Si O Si O Si O O O O O O O O O Si O Si Si Si Si O Si O O O O O Si Si O O O O O O Si O O O O O O Hf O O O O O Hf O O Hf O Hf O O Hf O O O Hf Hf O Hf Hf O O Hf O O O O Hf Hf O Hf Hf Hf O O O O Hf O O O O O O O Hf O Hf Hf O O Hf O O O O Hf Hf Hf O Hf O O V In O V In O In O O In O O O O O O O O In O O In", "tags": "1001111011100101110100101010010110101001110001111110100011100001001110101122122121122222211111211212222112122221212111122211111121222121212111221111111111111111111111", "positions_angstrom": [[4.354, 3.633, 13.034], [10.06, 7.42, 6.236], [2.42, 7.739, 7.374], [3.691, 8.22, 9.712], [7.968, 2.496, 11.218], [0.265, 5.116, 11.55], [6.259, 5.838, 9.916], [6.4, 3.985, 6.782], [5.778, 10.169, 10.828], [2.54, 1.66, 11.878], [8.111, 3.308, 14.077], [7.18, 6.887, 5.929], [9.618, 8.591, 7.288], [5.498, 0.058, 13.612], [2.889, 2.609, 8.298], [0.738, 9.568, 9.975], [0.383, 3.595, 10.972], [7.462, 4.831, 9.47], [6.654, 5.325, 5.84], [9.524, 2.796, 11.179], [2.307, 5.9, 5.578], [6.117, 7.909, 5.199], [5.041, 5.29, 10.835], [0.992, 3.598, 6.772], [4.159, 4.278, 9.933], [8.722, 7.001, 5.37], [9.859, 7.557, 10.855], [6.251, 1.048, 8.346], [8.091, 9.01, 7.652], [5.472, 4.575, 12.246], [3.432, 8.661, 8.224], [2.343, 1.043, 10.4], [2.257, 0.58, 13.055], [0.709, 1.144, 8.22], [7.125, 3.517, 10.336], [4.889, 4.062, 7.352], [9.432, 6.05, 11.152], [2.571, 5.163, 8.053], [4.986, 8.916, 5.824], [1.867, 7.725, 11.52], [1.622, 0.187, 9.214], [8.322, 5.792, 12.243], [0.806, 8.001, 5.332], [0.138, 6.085, 6.996], [6.625, 2.439, 6.201], [6.679, 8.39, 12.765], [7.842, 1.063, 10.542], [5.002, 7.082, 14.836], [0.761, 3.519, 9.411], [8.918, 5.452, 9.718], [3.434, 7.86, 11.25], [2.778, 10.134, 8.217], [0.508, 8.591, 11.268], [1.266, 2.675, 8.107], [3.678, 4.028, 8.418], [6.469, 0.862, 6.721], [4.165, 6.472, 11.435], [5.617, 9.524, 12.34], [9.766, 3.208, 14.082], [7.447, 4.266, 7.981], [7.717, 10.283, 6.665], [4.834, 8.659, 7.43], [3.55, 8.438, 5.137], [6.811, 0.189, 9.679], [1.484, 5.181, 6.827], [7.299, 7.582, 7.415], [1.418, 2.904, 12.046], [7.714, 9.456, 9.141], [7.468, 2.658, 12.733], [5.354, 0.035, 5.796], [4.094, 8.905, 12.271], [2.321, 7.546, 5.759], [3.69, 9.368, 17.462], [5.871, 0.664, 19.144], [4.5, 4.333, 23.122], [6.946, 7.827, 23.169], [8.76, 9.833, 17.427], [7.265, 6.075, 21.357], [8.382, 0.827, 21.637], [10.265, 8.224, 16.197], [4.544, 6.072, 21.161], [1.136, 9.844, 18.038], [3.435, 2.68, 17.512], [9.799, 9.575, 21.16], [8.383, 4.326, 21.643], [9.753, 7.828, 23.118], [4.499, 0.828, 23.112], [3.134, 7.824, 21.639], [6.941, 0.823, 23.162], [10.14, 2.066, 15.801], [8.891, 0.779, 19.538], [1.337, 0.96, 15.668], [9.878, 9.376, 19.092], [0.699, 4.423, 19.148], [9.747, 0.829, 23.114], [8.713, 7.784, 19.48], [8.408, 9.355, 15.56], [11.047, 6.075, 22.746], [8.246, 7.384, 15.06], [3.134, 4.326, 21.643], [5.799, 9.573, 22.741], [7.264, 2.577, 21.355], [2.019, 9.576, 21.359], [5.746, 1.539, 15.244], [2.427, 8.758, 15.24], [6.944, 4.322, 23.173], [0.988, 2.165, 17.838], [9.793, 2.58, 21.161], [5.796, 6.074, 22.749], [3.131, 0.827, 21.642], [4.544, 2.583, 21.162], [2.029, 7.98, 17.856], [8.385, 7.825, 21.643], [4.772, 2.554, 18.977], [2.015, 6.075, 21.352], [8.619, 4.435, 19.467], [5.762, 5.36, 16.928], [9.678, 0.137, 14.809], [1.957, 4.12, 17.598], [9.751, 4.333, 23.119], [4.547, 9.573, 21.156], [2.014, 2.576, 21.352], [3.351, 0.838, 19.406], [0.677, 7.747, 19.314], [3.386, 4.484, 19.331], [3.76, 6.78, 17.391], [2.547, 0.789, 17.347], [3.157, 4.875, 15.851], [11.046, 9.574, 22.748], [4.89, 6.023, 19.094], [1.696, 7.823, 23.169], [1.69, 0.827, 23.17], [5.796, 2.576, 22.748], [6.1, 2.417, 17.246], [1.694, 4.323, 23.169], [0.901, 3.681, 15.88], [4.503, 7.826, 23.111], [4.818, 9.408, 19.14], [11.045, 2.576, 22.746], [10.016, 6.065, 19.002], [7.517, 4.703, 14.632], [1.189, -0.539, 14.258], [7.27, 9.574, 21.349], [9.793, 6.077, 21.16], [4.425, 5.936, 16.054], [1.25, 4.413, 13.969], [8.971, 5.74, 17.154], [9.73, 6.663, 15.801], [7.428, 4.206, 17.622], [3.298, 7.852, 19.542], [6.922, 6.446, 13.55], [3.094, 4.59, 13.238], [4.048, 0.744, 15.892], [9.988, 2.689, 19.156], [10.659, 9.265, 12.681], [10.64, 6.105, 14.525], [5.046, 3.149, 14.389], [1.045, 6.199, 17.328], [5.94, 4.274, 19.225], [7.8, 2.088, 15.142], [3.987, 2.349, 12.092], [6.603, 10.138, 16.008], [7.48, 0.908, 17.889], [8.87, 2.566, 17.367], [5.877, 7.772, 19.002], [4.468, 9.22, 15.27]]}, "run_times": ["melt and quench of 2 cells with the learned potential PET-MAD, 64 runs (166 atoms): 2,128 to 5,548 s each on 4 vCPUs (AMD EPYC, Intel Xeon).", "r²SCAN relaxation, 127 runs (166 atoms): 118 to 1,987 s each on 16 vCPUs (AMD EPYC, Intel Xeon).", "HSE06 single point, 4 runs (166 atoms): 522 to 996 s each on 16 vCPUs (AMD EPYC, Intel Xeon)."]}